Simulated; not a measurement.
{"formula": "Y2CoZn", "space_group": "P4/mmm", "property": "optical response and colour of a metal", "method": {"name": "r²SCAN", "program": "dft", "known_error": "In our tests on 21 metals, its reflectance near 633 nm missed the measured one by 4 percentage points in the median, but by 19 to 28 in copper, TiN and AuAl₂, and in an earlier test by 38 in VN."}, "notes": ["The spectrum is that of independent particles, without local fields or spin–orbit coupling. The free electrons' damping isn't calculated, but taken as 0.1 eV. The transitions between bands are smeared by 0.1 eV, and their lifetimes, which would smooth peaks and dips, are left out.", "A reflectance is a flat surface's at normal incidence, and the colour is that of its mirror reflection in daylight. They and ε are means over polarisations. The film is free-standing and has that mean ε, and the sunlight is AM1.5G. The sphere is far smaller than the wavelength, and a value for a range is a mean over photon energy. The dip is the lowest clear local minimum from 390 to 750 nm, and its place is only rough.", "These are the figures of the magnetic order that is given, and can change much with that order. The plasma energy and colour can be far off if the moments are false.", "The lowest plasmon is taken as the first energy at which ε₁ rises through zero with an ε₂ under 2, or under 5 if that zero is sharp. The strongest peak of energy loss can lie far higher. Over 8 eV ε₁ often grazes zero, so the plasmon can be many eV wide, and another zero could have counted. Its energy hasn't been tested against measurement.", "The remaining notes are on the crystal's structure and ground state.", "r²SCAN can give a metal moments that are too large, or that the real one lacks, and can choose the wrong order."], "structure": {"cell": {"a": 3.458, "c": 7.081}, "sites": [["Y", "2g", 0, 0, 0.2331], ["Co", "1c", 0.5, 0.5, 0], ["Zn", "1d", 0.5, 0.5, 0.5]], "relaxed_in": "r²SCAN", "starting_structure": "a calculated one from the Alexandria database"}, "values": {"unscreened_plasma_energy_of_free_electrons_eV": 3.73, "least_unscreened_plasma_energy_over_polarisations_eV": 2.37, "polarisation_of_plasmon_and_onset": "across c", "lowest_plasmon_eV": 12.81, "interband_onset_eV": null, "reflectance_percent": {"450 nm": 41, "550 nm": 42, "633 nm": 46, "650 nm": 45}, "permittivity_at_633_nm": {"ε1": 1.6, "ε2": 14}, "dip_in_reflectance": {"wavelength_nm": 520, "reflectance_percent": 41}, "interband_ε2": {"0.5 eV": 43, "0.75 eV": 44, "1 eV": 24, "1.25 eV": 19, "1.5 eV": 13, "2 eV": 13, "3 eV": 13, "5 eV": 7.7}, "colour_CIELAB": {"L*": 71, "a*": 3, "b*": 2, "C*": 3}, "sunlight_absorbed_by_an_opaque_piece_percent": 48, "daylight_through_a_10_nm_film_percent": 35, "width_of_hyperbolic_range_eV": 0.0, "absorption_of_a_small_sphere_in_water_um2_per_um3": {"400 to 700 nm": 17, "700 to 1350 nm": 8.5}, "mean_interband_ε2_from_800_to_2500_nm": 28}, "ground_state": {"method": "r²SCAN", "program": "dft", "energy_above_hull_meV_per_atom": 0, "magnetic_order": "antiferromagnetic"}, "notes_on_the_results": {"notes": ["The free electrons' plasma energy is 3.73 eV (4.3 across c and 2.4 along c). The plasmon is given for light polarised across c, where the crystal conducts best. That polarisation's ε₁ first rises through zero at 1.61 eV, but with an ε₂ of 12 that is too damped to count as a plasmon. The lowest zero that is sharp, or has little loss, is the plasmon at 12.81 eV.", "For light polarised across c, the ε₂ of the transitions between bands is already over 1 at 0.3 eV, the lowest energy that is looked at, so no onset is given. A clear window, in which it stays under 1 just above the plasmon, is looked for only where the plasmon lies under 5 eV.", "At 633 nm, by axis, ε is 2.5 + 13i across c and −0.13 + 15i along c. Depending on the polarisation, it reflects 44% across c and 49% along c, a contrast of 5 points.", "The absorption of a small sphere of it in water has no strong, clear peak between 0.5 and 5 eV, but rises to 68 μm² per μm³ by 5 eV. The sphere's plasmon needs ε₁ near −3.5 and a small ε₂.", "From 0.3 eV, the lowest energy that is looked at, to 0.77 eV, ε₁ is negative for one polarisation and positive for another, and that is the widest of several such stretches. But to count as hyperbolic it has to be larger in size than ε₂ in both, and no such range is 0.05 eV wide. Within that stretch it comes nearest at 0.56 eV, where ε is −43 + 40i across c and 26 + 67i along c."]}, "run_times": {"this_property": ["r²SCAN single point with independent-particle optics (8 atoms, 1,200 k-points, 300-point k-mesh for the optics, 132 bands, k·p interpolation between the k-points, spin-polarised): 46 s on 16 vCPUs (AMD EPYC)."]}}